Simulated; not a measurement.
{"material": "amorphous Si₆₉Mg₂₃B₈ oxynitride with 5% N", "family": "silicate glasses and oxynitrides", "design": {"base": "Si", "second": "B", "second_percent": 8, "third": "Mg", "third_percent": 23, "fourth": null, "fourth_percent": 0, "nitrogen": 5}, "nominal_atomic_percent": {"B": 2.98, "Mg": 8.56, "N": 3.14, "O": 59.66, "Si": 25.67}, "method": "One cell of this glass, which learned potentials quenched from the melt and DFT then relaxed. One cell's values scatter about the glass's. Springs kept the hot anions from pairing. So fast a quench leaves more disorder than a real glass has, and the composition may really crystallise or unmix. VASP then calculated the cells in r²SCAN+rVV10 at one k-point, without spin. A cell counts as relaxed if no force is over 0.15 eV/Å. A learned potential proposes how the ions follow a strain or a field, and directions in which it slides are pinned. That can leave one cell's modulus a fifth too high. The moduli are Voigt's averages, an upper bound. Neighbours are counted within 1.32 times the cation's usual distance to its three nearest anions, and their means are over the cations. The mean bond length averages each kind of bond's median. The formation energy is from the elements' crystals and molecules, whose runs had their own cutoff and k-meshes, with no correction. The electrons' responses are plain r²SCAN's. The spectrum is of independent electrons on a finer mesh, with the empty bands raised by HSE06's shift. Tauc's line is fitted where α is 30,000 to 200,000 per cm, and no gap is given where it ends well below the cells' lowest transitions. The index is at 633 nm, from ε∞ in a finite field, with that spectrum's dispersion.", "check_against_measurements": {"summary": "Against measurements on dense films and bulk glasses of oxides and oxynitrides, this method's mean error, and its root-mean-square error in a change, were: density 1% low and 5% (45 cases); Young's modulus 18% low and 21% (29 cases); index 1% high and 3% (34 cases); dielectric constant κ 3% low and 37% (76 cases); Tauc gap 13% low and 23% (31 cases, and 1 with no value). Over amorphous materials of all sorts, they were 1% high and 2% for 50 bond lengths, and 1% high and 13% for 53 coordination numbers. No formation energy or thermal conductivity was compared.", "properties": {"density": {"bar": "met", "least_change_taken_as_resolved": "12%"}, "Young's modulus": {"bar": "missed, with an error in a change of 21% (23% among films), against a bar of 11% and 64% for predicting no change", "least_change_taken_as_resolved": "26%"}, "refractive index": {"bar": "missed, with an error in a change of 4.1% among films, against a bar of 3.5% and 19% for predicting no change", "least_change_taken_as_resolved": "7%"}, "dielectric constant κ": {"bar": "missed, with an error in a change of 37% (45% among films), against a bar of 15% and 90% for predicting no change", "least_change_taken_as_resolved": "57%"}, "Tauc gap": {"bar": "missed, with an error in a change of 23%, against a bar of 9% and 39% for predicting no change", "least_change_taken_as_resolved": "26%"}, "mean bond length": {"bar": "missed, with an error in a change of 2.7% among films, against a bar of 2% and 22% for predicting no change", "least_change_taken_as_resolved": "4%"}, "mean coordination number": {"bar": "missed, with an error in a change of 13% (15% among films), against a bar of 10% and 69% for predicting no change", "least_change_taken_as_resolved": "17%"}}}, "atoms_in_the_cell": {"B": 3, "Mg": 9, "N": 3, "O": 61, "Si": 26}, "density_g_per_cm3": 2.546, "youngs_modulus_gpa": 74.649, "mean_coordination": 4.105, "mean_bond_length_angstrom": 1.726, "formation_energy_ev_per_atom": -2.77, "static_dielectric_constant": 5.886, "refractive_index": 1.565, "tauc_gap_ev": 6.148, "bulk_modulus_gpa": 49.792, "shear_modulus_gpa": 29.856, "electronic_dielectric_constant": 2.417, "hse06_gap_between_levels_at_gamma_ev": 5.17, "failures": [], "structure_from_the_learned_potential": {"cubic_cell_side_angstrom": 10.939, "positions_angstrom": {"B": [[7.9, 9.576, 0.859], [9.506, 5.364, 1.708], [3.368, 3.94, 6.933]], "Mg": [[0.961, 9.909, 2.717], [6.646, 1.434, 0.095], [2.479, 5.779, 5.48], [5.093, 8.583, 4.852], [10.149, 6.611, 5.891], [5.7, 6.108, 6.557], [7.632, 0.694, 5.317], [2.869, 10.369, 5.261], [5.169, 0.293, 6.918]], "N": [[10.52, 1.982, 10.326], [9.804, 0.348, 5.437], [4.713, 4.131, 7.386]], "O": [[9.111, 8.607, 6.01], [8.172, 5.336, 2.009], [2.681, 2.406, 3.301], [3.124, 3.347, 5.729], [6.387, 1.849, 6.386], [4.009, 0.964, 5.233], [10.629, 9.019, 3.842], [1.176, 4.56, 2.808], [7.278, 10.807, 1.219], [1.671, 9.033, 10.317], [6.986, 1.001, 3.453], [6.429, 3.274, 8.786], [3.644, 7.609, 0.284], [8.671, 9.36, 10.686], [4.796, 1.781, 10.82], [0.762, 6.289, 4.726], [1.389, 0.121, 4.259], [1.102, 2.75, 1.09], [4.129, 0.803, 8.413], [5.591, 9.761, 3.436], [4.177, 9.492, 6.532], [6.136, 5.679, 4.46], [7.646, 3.466, 4.026], [4.022, 10.218, 10.623], [6.852, 2.947, 1.641], [9.972, 4.436, 0.781], [3.818, 6.914, 6.397], [7.015, 10.304, 6.598], [0.682, 1.722, 6.292], [8.695, 6.788, 10.009], [7.978, 1.11, 9.752], [4.376, 5.372, 9.899], [7.092, 4.411, 6.397], [2.977, 8.681, 4.345], [10.265, 0.148, 8.345], [2.304, 4.663, 7.47], [4.326, 7.859, 8.725], [4.597, 7.327, 2.969], [1.656, 6.621, 9.241], [5.129, 2.904, 3.806], [7.949, 8.49, 8.298], [6.516, 7.802, 6.118], [8.812, 5.74, 4.918], [6.117, 7.299, 10.565], [5.524, 5.131, 1.98], [8.117, 9.967, 4.052], [0.09, 2.292, 3.627], [10.532, 8.354, 8.972], [10.303, 6.263, 2.325], [7.006, 4.836, 10.718], [2.221, 1.114, 10.257], [10.876, 5.775, 7.456], [1.88, 7.058, 2.482], [0.562, 0.086, 1.25], [6.462, 5.833, 8.52], [2.771, 9.295, 1.871], [1.986, 8.601, 7.662], [3.577, 5.231, 4.002], [0.751, 4.303, 9.662], [9.344, 2.215, 7.697], [7.673, 8.762, 1.906]], "Si": [[4.582, 7.016, 10.08], [9.388, 1.366, 9.171], [3.108, 8.025, 2.911], [1.192, 8.166, 9.041], [6.896, 4.577, 1.37], [9.015, 8.333, 9.495], [3.765, 2.373, 4.534], [9.523, 9.63, 4.756], [0.311, 1.153, 4.779], [3.032, 9.123, 0.252], [0.025, 3.527, 10.852], [6.587, 2.511, 3.241], [10.278, 1.063, 6.986], [7.551, 4.855, 4.867], [1.083, 5.318, 8.423], [0.895, 1.175, 0.196], [7.586, 8.82, 6.746], [3.85, 0.827, 9.971], [4.899, 5.747, 3.349], [7.191, 6.27, 9.939], [6.248, 3.21, 7.135], [5.394, 4.555, 8.929], [6.997, 10.11, 2.822], [0.765, 6.088, 3.136], [1.293, 2.993, 2.77], [3.568, 8.226, 7.33]]}}, "structure_relaxed_by_dft": {"cubic_cell_side_angstrom": 10.925, "positions_angstrom": {"B": [[7.861, 9.538, 0.874], [9.486, 5.367, 1.696], [3.369, 3.94, 6.938]], "Mg": [[0.971, 9.895, 2.717], [6.635, 1.416, 0.1], [2.472, 5.756, 5.464], [5.091, 8.537, 4.856], [10.144, 6.609, 5.881], [5.693, 6.08, 6.556], [7.609, 0.684, 5.31], [2.89, 10.354, 5.229], [5.158, 0.294, 6.903]], "N": [[10.495, 1.979, 10.313], [9.799, 0.343, 5.432], [4.71, 4.108, 7.4]], "O": [[9.096, 8.594, 6.006], [8.15, 5.324, 2.0], [2.676, 2.416, 3.293], [3.123, 3.378, 5.713], [6.373, 1.838, 6.36], [3.992, 0.982, 5.241], [10.626, 9.001, 3.842], [1.156, 4.566, 2.796], [7.25, 10.785, 1.231], [1.689, 9.037, 10.303], [6.968, 0.994, 3.45], [6.449, 3.255, 8.777], [3.657, 7.612, 0.29], [8.65, 9.323, 10.7], [4.788, 1.809, 10.809], [0.765, 6.293, 4.714], [1.396, 0.124, 4.257], [1.091, 2.747, 1.084], [4.133, 0.827, 8.398], [5.561, 9.764, 3.478], [4.178, 9.476, 6.522], [6.123, 5.66, 4.449], [7.645, 3.459, 4.014], [4.036, 10.227, 10.61], [6.839, 2.932, 1.631], [9.952, 4.444, 0.765], [3.823, 6.892, 6.381], [7.009, 10.285, 6.595], [0.672, 1.751, 6.279], [8.707, 6.761, 9.994], [7.96, 1.066, 9.737], [4.389, 5.359, 9.905], [7.077, 4.398, 6.381], [2.964, 8.653, 4.349], [10.262, 0.152, 8.327], [2.303, 4.671, 7.467], [4.327, 7.846, 8.715], [4.606, 7.328, 2.963], [1.654, 6.614, 9.253], [5.126, 2.911, 3.802], [7.939, 8.468, 8.302], [6.507, 7.775, 6.127], [8.806, 5.737, 4.911], [6.131, 7.289, 10.545], [5.506, 5.118, 1.96], [8.113, 9.956, 4.033], [0.084, 2.294, 3.613], [10.524, 8.363, 8.974], [10.283, 6.273, 2.306], [6.996, 4.818, 10.69], [2.219, 1.121, 10.241], [10.86, 5.786, 7.457], [1.87, 7.07, 2.454], [0.567, 0.084, 1.253], [6.461, 5.819, 8.5], [2.785, 9.302, 1.875], [1.985, 8.579, 7.65], [3.557, 5.234, 3.968], [0.76, 4.284, 9.645], [9.312, 2.219, 7.686], [7.599, 8.724, 1.918]], "Si": [[4.589, 7.007, 10.073], [9.368, 1.357, 9.161], [3.113, 8.017, 2.904], [1.195, 8.159, 9.038], [6.879, 4.562, 1.357], [9.01, 8.316, 9.497], [3.756, 2.387, 4.528], [9.51, 9.613, 4.75], [0.314, 1.158, 4.768], [3.046, 9.128, 0.256], [0.017, 3.525, 10.835], [6.581, 2.508, 3.235], [10.259, 1.077, 6.973], [7.545, 4.849, 4.857], [1.084, 5.315, 8.42], [0.888, 1.173, 0.192], [7.577, 8.797, 6.751], [3.846, 0.847, 9.956], [4.893, 5.741, 3.33], [7.198, 6.255, 9.913], [6.245, 3.192, 7.129], [5.407, 4.532, 8.938], [6.962, 10.101, 2.831], [0.757, 6.1, 3.121], [1.288, 3.001, 2.757], [3.568, 8.205, 7.318]]}}, "run_times": ["melt and quench on the learned potential PET-MAD-S 1.6 (with VASP's single points, to correct its pressure), 6 runs (97 to 102 atoms): 2,776 to 3,602 s each on 4 vCPUs (Intel Xeon).", "r²SCAN+rVV10 relaxation in VASP, 6 runs (97 to 102 atoms): 209 to 412 s each on 16 vCPUs (AMD EPYC, Intel Xeon).", "r²SCAN response to a field in VASP, 4 runs (97 to 102 atoms): 581 to 1,886 s each on 16 vCPUs (AMD EPYC, Intel Xeon).", "r²SCAN+rVV10 force constants in VASP, 4 runs (97 to 102 atoms): 391 to 982 s each on 16 vCPUs (AMD EPYC, Intel Xeon).", "r²SCAN+rVV10 elastic constants in VASP, 6 runs (97 to 102 atoms): 545 to 1,047 s each on 16 vCPUs (AMD EPYC, Intel Xeon).", "HSE06 levels in VASP, 4 runs (97 to 102 atoms): 104 to 149 s each on 16 vCPUs (AMD EPYC, Intel Xeon).", "r²SCAN optical spectrum in VASP, 4 runs (97 to 102 atoms): 282 to 427 s each on 16 vCPUs (AMD EPYC, Intel Xeon)."]}